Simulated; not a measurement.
{"formula": "CuTeSe2", "space_group": "Cm", "property": "plasma frequency and Fermi velocity", "method": {"name": "r²SCAN+rVV10", "program": "The DFT code and BoltzTraP2 26.3.1", "known_error": "In our tests on 28 metals, its plasma frequencies missed the measured ones by 13% in the median and were mostly too high, most of all in the magnets Fe and FeSn, at 1.7 and 2.6 times the measured."}, "notes": ["BoltzTraP2 interpolated the bands from 1562 irreducible k-points. The sums over the Fermi surface are at 300 K, without spin–orbit coupling. The plasma frequency is Drude's, unscreened. All electrons are taken to have one mean free path λ, which isn't calculated. Correlations that make electrons heavier are left out."], "caution": "The crystal's structure or ground state is in some doubt; see the notes after the results.", "values": {"plasma_frequency_eV": 2.9, "rms_fermi_velocity_1e5_m_per_s": 5.45, "resistivity_times_mean_free_path_1e-16_ohm_m2": 33.4, "lowest_plasma_frequency_eV": 0.92, "highest_plasma_frequency_eV": 4.67, "resistivity_times_mean_free_path_along_best_axis_1e-16_ohm_m2": 13.1, "resistivity_times_mean_free_path_along_worst_axis_1e-16_ohm_m2": 262}, "structure": {"cell": {"a": 14.768, "b": 3.71, "c": 9.081, "beta": 125.97}, "sites": [["Cu", "2a", 0, 0, 0], ["Cu", "2a", 0.2231, 0, 0.8501], ["Te", "2a", 0.4019, 0, 0.3222], ["Te", "2a", 0.7295, 0, 0.4702], ["Se", "2a", 0.1866, 0, 0.0709], ["Se", "2a", 0.4327, 0, 0.0685], ["Se", "2a", 0.6519, 0, 0.6542], ["Se", "2a", 0.9381, 0, 0.6951]], "relaxed_in": "r²SCAN+rVV10", "starting_structure": "a calculated one from the Alexandria database"}, "ground_state": {"method": "r²SCAN+rVV10", "program": "dft", "energy_above_hull_meV_per_atom": 96, "magnetic_order": "none"}, "notes_on_the_results": {"notes": ["The plasma frequency is 4.67 eV along b, 1.57 at 18° from a and 0.92 at 18° from the normal to the ab plane, with a root mean square of 2.90. On their own k-mesh, these sums have 0.27 states per eV and atom at the Fermi level.", "The resistivity times λ is 13.1 × 10⁻¹⁶ Ω m² along b, 103 at 2° from [10−1] and 262 at 23° from the normal to the ab plane, with a harmonic mean of 33.4.", "The remaining notes are on the crystal's structure and ground state.", "The crystal's relaxation began in space group P1 with 8 atoms in the primitive cell, and ended within 0.03 Å of the higher symmetry of space group Cm.", "Started from a learned potential's guess instead, DFT relaxes the crystal into another form, with space group Pm and 24.17 Å³ per atom, which is 16 meV per atom lower, and which the energy above the hull doesn't count."]}, "run_times": {"this_property": ["r²SCAN+rVV10 single point with band energies, 5 runs (8 atoms, 275 k-points): from 22 s (bands at 200 k-points) to 51 s (bands at 1,562 k-points) on 16 vCPUs, summing to 2.9 min.", "BoltzTraP2, band interpolation and Boltzmann transport, 3 runs (8 atoms, 6 bands): from 3 s (541 irreducible k-points) to 9 s (1,562 irreducible k-points) on 4 vCPUs (Intel Xeon), summing to 17 s.", "Together these used 47 vCPU-minutes."]}}